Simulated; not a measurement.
{"formula": "HgTe", "space_group": "F-43m", "property": "core-level shift in X-ray photoemission", "of": {"line": "Te 3d", "reference": "NiTe₂, in space group 164"}, "method": {"name": "r²SCAN without spin–orbit coupling, with a core electron taken out of one atom in a supercell of 32 atoms, and the valence electrons relaxed (ΔSCF). Our own script subtracts the reference crystal's result", "program": "VASP 6.6.1", "known_error": "In our tests on 43 lines of metals it missed the measured shifts by 0.3 eV on average, and Pd's and Pt's in intermetallics were about 0.6 too high."}, "notes": ["A positive shift is a higher binding energy than the reference's. The initial-state part is from the level's depth in the ground state, and the screening part is positive where the hole is screened less well than in the reference. Satellites, vibrations and surfaces are left out.", "The level's depth is from the crystal's own cell, and the screening part from two runs of the supercell with the same settings, with the hole and without. There the hole's atom is a species of its own, and the others may have softer PAW files.", "The reference was calculated at its measured structure."], "caution": "Some of these results are doubtful; see the notes after them.", "values": {"binding_energy_from_the_fermi_level_eV": 572.34, "binding_energy_shift_eV": -0.28, "initial_state_part_eV": -0.61, "screening_part_eV": 0.33, "counted_from": "the Fermi level", "reference_counted_from": "the Fermi level"}, "structure": {"cell": {"a": 6.526}, "sites": [["Hg", "4a", 0, 0, 0], ["Te", "4c", 0.25, 0.25, 0.25]], "relaxed_in": "r²SCAN+rVV10", "starting_structure": "a measured one from the Crystallography Open Database"}, "ground_state": {"method": "r²SCAN+rVV10", "program": "our DFT code", "energy_above_hull_meV_per_atom": 0, "magnetic_order": "none"}, "notes_on_the_results": {"notes": ["The crystal has too few states at the Fermi level to take the hole's electron, so the supercell is left charged, with no correction for that. The energies may be too low by 0.1 to 0.3 eV.", "The remaining notes are on the crystal's structure and ground state.", "The ground state's bands, in r²SCAN+rVV10, touch or overlap only slightly, and that functional can close a real gap."]}, "run_times": {"this_property": ["VASP, r²SCAN ground state with its core levels, 2 runs: 22 s (2 atoms, 15×15×15 k-mesh) and 87 s (3 atoms, 3,757 k-points) on 16 vCPUs (AMD EPYC).", "VASP, r²SCAN ΔSCF core-level binding energy from a ground state and a core-hole run, 3 runs: from 2.6 min (32 atoms, 3×3×3 k-mesh) to 10 min (54 atoms, 25 k-points) on 16 vCPUs, summing to 16 min.", "Together these used 4.8 vCPU-hours.", "Its runs, timed or not, include those on its reference."]}}